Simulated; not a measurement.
{"formula": "La2Ni3Ga2", "space_group": "Cmcm", "property": "Bader charges", "method": {"name": "r²SCAN, with Bader's analysis of the density", "program": "our DFT code", "known_error": "In our tests on over 100 crystals, our DFT code's and VASP's mean charges of an element differed by 0.01 e in the median, and by about 0.3 e at most, in perchlorates, where our DFT code's match a calculation with all the electrons."}, "notes": ["Sites are numbered by element in the order of the structure's list, and are given only where an element's atoms differ by 0.05 e or more.", "A Bader charge is not an oxidation state: in a salt it's usually smaller, and in an alloy it also counts how the atoms share the space.", "Our own script averages the atoms' charges, and gives any maximum of the density on a bond between two like atoms of a non-metal or metalloid to those atoms.", "Electrons between the atoms, as in an electride, count as an atom's unless the density has a maximum there."], "values": {"mean_charges_e": {"La": 1.34, "Ni": -0.77, "Ga": -0.18}, "charges_of_unlike_sites_e": {"La1": 1.39, "La2": 1.29, "Ni1": -0.7, "Ni2": -0.81}, "mean_basin_volumes_Å3": {"La": 21.5, "Ni": 17.6, "Ga": 17.1}}, "structure": {"cell": {"a": 4.112, "b": 17.993, "c": 7.029}, "sites": [["La", "4c", 0, 0.0621, 0.25], ["La", "4c", 0, 0.8539, 0.25], ["Ni", "4c", 0, 0.2273, 0.25], ["Ni", "8f", 0, 0.4407, 0.0683], ["Ga", "8f", 0, 0.3062, 0.5609]], "relaxed_in": "r²SCAN", "starting_structure": "a calculated one from the Alexandria database"}, "ground_state": {"method": "r²SCAN", "program": "our DFT code", "energy_above_hull_meV_per_atom": 88, "magnetic_order": "none"}, "run_times": {"this_property": ["Our DFT code, r²SCAN single point with Bader charges (14 atoms, 360 k-points): 47 s on 16 vCPUs (Intel Xeon)."]}}